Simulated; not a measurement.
{"formula": "SrY2Si3O10", "space_group": "P-1", "property": "Seebeck coefficient against doping and temperature", "of": {"carriers": "electrons"}, "method": {"name": "Boltzmann equation at a constant relaxation time, on HSE06's bands with spin–orbit coupling, as our own script fitted them to its levels and r²SCAN's", "program": "The DFT code and BoltzTraP2 26.3.1", "known_error": "In our only tests with gaps over 1 eV in r²SCAN, on three oxides and TiCoSb, whose gaps reach 2.2 eV, it fell short of all 14 measured coefficients, typically by a third. Our checks add no k-points between the lines that a note describes, so a value can occasionally be off by several times what they show, above all where many bands cross near an edge, as in a supercell."}, "notes": ["Each mass is that of one parabolic band with as many electrons and the same conductivity or Seebeck coefficient.", "The values without an axis are for grains of all orientations side by side. In so low a symmetry the axes are the conductivity's principal ones, which are found anew at each doping and temperature.", "While one sign of carrier conducts, the coefficient depends on how the relaxation time changes with energy, and not on its length. The second set of values has scattering in proportion to the density of states, which in doped crystals missed measurements by more, nearly always falling short, and sometimes had the wrong sign.", "The highest power factor is sought among the dopings of 10¹⁷ to 10²¹ per cm³ that give the coefficient the carriers' own sign, and leave the Fermi level within 0.5 eV of the gap.", "Doping only moves the Fermi level in the static crystal's bands, which is crude at 10²¹ per cm³. Phonon drag and polarons are left out, and whether the crystal can be so doped or so heated isn't calculated.", "The remaining notes are on the crystal's structure and ground state.", "The gap in r²SCAN is typically 20 to 30% too narrow, by our tests."], "caution": "Some of these results are doubtful; see the notes after them.", "values": {"net_doping_per_cm3": [1e+18, 1e+19, 1e+20, 1e+21], "seebeck_coefficient_microvolt_per_K": {"300 K": [-398, -208, -66, null], "600 K": [-489, -294, -121, null], "900 K": [-542, -345, -161, null]}, "seebeck_coefficient_with_scattering_by_density_of_states_microvolt_per_K": {"300 K": [-352, -166, -40, null], "600 K": [-440, -246, -81, null], "900 K": [-490, -294, -114, null]}, "seebeck_coefficient_by_axis_microvolt_per_K": {"best conducting": {"300 K": [-398, -208, -66, null], "600 K": [-489, -294, -121, null], "900 K": [-543, -346, -162, null]}, "second": {"300 K": [-398, -208, -66, null], "600 K": [-489, -294, -121, null], "900 K": [-543, -346, -162, null]}, "third": {"300 K": [-398, -208, -66, null], "600 K": [-488, -293, -120, null], "900 K": [-540, -344, -159, null]}}, "conductivity_over_relaxation_time_1e18_per_ohm_m_s": {"300 K": [0.058, 0.57, 5.4, null], "600 K": [0.055, 0.55, 5.2, null], "900 K": [0.052, 0.52, 4.9, null]}, "conductivity_over_relaxation_time_by_axis_1e18_per_ohm_m_s": {"best conducting": {"300 K": [0.06, 0.6, 5.7, null], "600 K": [0.058, 0.58, 5.5, null], "900 K": [0.055, 0.54, 5.2, null]}, "second": {"300 K": [0.057, 0.57, 5.4, null], "600 K": [0.055, 0.55, 5.2, null], "900 K": [0.052, 0.52, 4.9, null]}, "third": {"300 K": [0.055, 0.54, 5.1, null], "600 K": [0.053, 0.52, 4.9, null], "900 K": [0.049, 0.49, 4.6, null]}}, "fermi_level_above_the_conduction_band_bottom_eV": {"300 K": [-0.05, 0.01, 0.15, null], "600 K": [-0.16, -0.04, 0.14, null], "900 K": [-0.3, -0.11, 0.11, null]}, "conductivity_mass_in_electron_masses": {"300 K": [0.49, 0.49, 0.52, null], "600 K": [0.51, 0.51, 0.54, null], "900 K": [0.54, 0.54, 0.57, null]}, "seebeck_mass_in_electron_masses": {"300 K": [0.48, 0.48, 0.49, null], "600 K": [0.48, 0.48, 0.49, null], "900 K": [0.49, 0.49, 0.49, null]}, "highest_power_factor_over_relaxation_time_1e10_W_per_m_K2_s": {"300 K": 2.8, "600 K": 7.7, "900 K": 13}, "doping_at_that_power_factor_per_cm3": {"300 K": 3e+19, "600 K": 8e+19, "900 K": 1e+20}, "seebeck_coefficient_at_that_power_factor_microvolt_per_K": {"300 K": -132, "600 K": -138, "900 K": -150}, "gap_of_these_bands_eV": 6.81}, "structure": {"cell": {"a": 6.763, "b": 6.901, "c": 9.281, "alpha": 72.31, "beta": 86.39, "gamma": 88.05}, "sites": [["Sr", "2i", 0.0977, 0.4057, 0.3179], ["Y", "2i", 0.3406, 0.237, 0.6903], ["Y", "2i", 0.3609, 0.7458, 0.9927], ["Si", "2i", 0.1651, 0.8583, 0.3319], ["Si", "2i", 0.1726, 0.2272, 0.0412], ["Si", "2i", 0.3791, 0.755, 0.6273], ["O", "2i", 0.0303, 0.2781, 0.618], ["O", "2i", 0.0329, 0.7088, 0.0371], ["O", "2i", 0.1153, 0.0855, 0.2195], ["O", "2i", 0.2397, 0.8859, 0.4883], ["O", "2i", 0.2698, 0.5445, 0.7169], ["O", "2i", 0.3184, 0.3994, 0.0656], ["O", "2i", 0.3226, 0.1029, 0.9546], ["O", "2i", 0.3308, 0.7427, 0.2506], ["O", "2i", 0.3862, 0.8945, 0.7404], ["O", "2i", 0.4116, 0.2929, 0.4482]], "relaxed_in": "r²SCAN", "starting_structure": "a measured one from the Crystallography Open Database"}, "ground_state": {"method": "r²SCAN", "program": "dft", "energy_above_hull_meV_per_atom": 0, "magnetic_order": "none"}, "notes_on_the_results": {"notes": ["The bands are r²SCAN's, corrected by a fit to HSE06's own levels at 37 k-points. Near the edges the fit misses a point that is left out of it by about 1 meV, on average.", "The bands have a gap of 6.81 eV, against a gap of 5.75 eV in r²SCAN with spin–orbit coupling.", "Within 0.3 eV of their bottom, the conduction bands have minima at Γ (one valley).", "The sums count the calculated bands' states within 1.2 eV of the band edges, with BoltzTraP2's limit on the Fermi function's argument (fd._FD_XMAX) set to 60. For the second set, our script finds the mean squared velocity at each energy in bins of 0.005 meV, on up to eight randomly shifted k-meshes.", "BoltzTraP2 interpolated the bands from 770 k-points that symmetry leaves distinct, and misses further points near the edges by about 2 meV. The crystal's lattice planes lie up to 8.8 Å apart, so each k-point near a band edge was put on a line of 16 across the zone, at right angles to those planes. As a check, the sums were repeated with lines of half as many, and with a Fourier series that is smoother from one line to the next, each time with other random shifts. That changes the given tables of Seebeck coefficients and conductivities by 1% or less, with a coefficient's size taken as at least 86 μV/K and at most 500.", "A null Seebeck coefficient at one doping is where the Fermi level would lie over 0.5 eV beyond the gap, which wasn't calculated."]}, "run_times": {"this_property": ["r²SCAN+SOC single point with band energies, 7 runs (32 atoms, 24 k-points): from 18 s (bands at 7 k-points) to 82 s (bands at 61 k-points) on 16 vCPUs (AMD EPYC), summing to 5.4 min.", "Gaussian-process model of a hybrid's correction to the bands, 3 runs: 2 s each on 4 vCPUs (AMD EPYC), summing to 6 s.", "HSE06+SOC single point with band energies, 5 runs (32 atoms, 12 k-points, bands at 6 k-points, light settings): 70 to 94 s each on 32 vCPUs (AMD EPYC), summing to 7.0 min.", "r²SCAN+SOC single point with band energies, 8 runs (32 atoms, 24 k-points): from 75 s to 4.5 min (both of those: bands at 71 k-points) on 16 vCPUs (Intel Xeon), summing to 22 min.", "BoltzTraP2, band interpolation and Boltzmann transport, 3 runs (32 atoms, 22 bands): from 31 s (534 irreducible k-points) to 41 s (770 irreducible k-points) on 4 vCPUs, summing to 1.7 min.", "BoltzTraP2, band interpolation and search for valleys (32 atoms, 22 bands, 212 irreducible k-points): 5 s on 4 vCPUs (AMD EPYC).", "Together these used 11 vCPU-hours."]}}